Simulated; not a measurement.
{"formula": "Rh2IrAl", "space_group": "I4/mmm", "property": "Bader charges", "method": {"name": "r²SCAN, with Bader's analysis of the density", "program": "our DFT code", "known_error": "In our tests on over 100 crystals, our DFT code's and VASP's mean charges of an element differed by 0.01 e in the median, and by about 0.3 e at most, in perchlorates, where our DFT code's match a calculation with all the electrons."}, "notes": ["A Bader charge is not an oxidation state: in a salt it's usually smaller, and in an alloy it also counts how the atoms share the space.", "Our own script averages the atoms' charges, and gives any maximum of the density on a bond between two like atoms of a non-metal or metalloid to those atoms.", "Electrons between the atoms, as in an electride, count as an atom's unless the density has a maximum there.", "The values leave out spin–orbit coupling."], "structure": {"cell": {"a": 3.82, "c": 7.543}, "sites": [["Rh", "4d", 0, 0.5, 0.25], ["Ir", "2a", 0, 0, 0], ["Al", "2b", 0, 0, 0.5]], "relaxed_in": "r²SCAN", "starting_structure": "a calculated one from the Alexandria database"}, "values": {"mean_charges_e": {"Rh": -0.55, "Ir": -0.99, "Al": 2.1}, "mean_basin_volumes_Å3": {"Rh": 15.7, "Ir": 18.6, "Al": 5.1}}, "ground_state": {"method": "r²SCAN", "program": "our DFT code", "energy_above_hull_meV_per_atom": 90, "magnetic_order": "none"}, "run_times": {"this_property": ["Our DFT code, r²SCAN single point with Bader charges (4 atoms, 3,888 k-points): 28 s on 4 vCPUs (Intel Xeon)."]}}